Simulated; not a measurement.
{"formula": "MgAu6Al5", "space_group": "Cmmm", "property": "relaxed structure and formation energy", "method": {"name": "r²SCAN", "program": "our DFT code", "known_error": "On alloys and other crystals with few anions or none in our tests, it missed measured formation enthalpies by 0.05 eV per atom and volumes by 1.5% on average. Its competing phases and elements may have used any of our builds. Put on one zero, their energies agreed within 0.13 meV per atom in nine of ten, but about one magnetic run in fifty ended in another state."}, "notes": ["The values with spin–orbit coupling rest on a further run, with no atom moved. All the others leave it out. In our tests on six compounds, our DFT code and VASP differed by 0.01 eV per atom on average in the coupling's effect on the formation energy.", "The hull is built from a list of measured and predicted phases of these elements, in the same method. Most of those were relaxed by a learned potential and then loosely by DFT, which in a few left the potential's cell as it was.", "In our tests the cohesive energies of 22 transition metals missed by 0.4 eV per atom on average, and a compound carries its elements' errors in proportion.", "The states at the Fermi level are averaged over about 0.1 eV.", "A label such as Au1 counts that element's sites, in the structure's order.", "The formation energy is relative to hcp Mg, fcc Au and fcc Al.", "Our list of phases has no other structure of this formula, so none was compared."], "structure": {"cell": {"a": 4.462, "b": 13.441, "c": 6.516}, "sites": [["Mg", "2a", 0, 0, 0], ["Au", "4l", 0, 0.5, 0.2646], ["Au", "8n", 0, 0.1711, 0.2489], ["Al", "2d", 0, 0, 0.5], ["Al", "4i", 0, 0.3383, 0], ["Al", "4j", 0, 0.3333, 0.5]], "relaxed_in": "r²SCAN", "before_relaxation": {"source": "a calculated one from the Alexandria database", "space_group": "Cmmm", "cell": {"a": 4.898, "b": 13.717, "c": 6.042}, "sites": [["Mg", "2a", 0, 0, 0], ["Au", "4l", 0, 0.5, 0.2521], ["Au", "8n", 0, 0.1713, 0.252], ["Al", "2d", 0, 0, 0.5], ["Al", "4i", 0, 0.3356, 0], ["Al", "4j", 0, 0.3362, 0.5]]}}, "values": {"formation_energy_eV_per_atom": -0.325, "energy_above_hull_meV_per_atom": 125, "cohesive_energy_eV_per_atom": 3.68, "band_gap_eV": 0.0, "states_at_fermi_level_per_eV_per_atom": 0.25, "unenhanced_sommerfeld_coefficient_mJ_per_K2_per_mol_of_atoms": 0.6, "density_g_per_cm3": 11.4, "volume_Å3_per_atom": 16.28, "magnetic_order": "none", "formation_energy_with_spin_orbit_eV_per_atom": -0.348, "band_gap_with_spin_orbit_eV": 0.0, "states_at_fermi_level_with_spin_orbit_per_eV_per_atom": 0.25, "dimensions_of_bonding": 3, "is_polar": false, "nearest_neighbours_Å": {"Au–Al": 2.71, "Mg–Au": 2.81}, "neighbours": {"Mg": "8 Au (4 at 2.81 and 4 at 2.82 Å) and 6 Al (4 at 3.11 and 2 at 3.26 Å)", "Au1": "6 Al (4 at 2.71 and 2 at 2.77 Å), 2 Mg at 2.82 Å and 5 Au (1 at 3.07 and 4 at 3.21 Å)", "Au2": "7 Al at 2.73 to 2.82 Å, 1 Mg at 2.81 Å and 6 Au at 3.08 to 3.27 Å", "Al1": "8 Au (4 at 2.71 and 4 at 2.82 Å), 4 Al at 3.16 Å and 2 Mg at 3.26 Å", "Al2": "8 Au (4 at 2.76 and 4 at 2.77 Å) and 2 Mg at 3.11 Å", "Al3": "8 Au (2 at 2.71, 2 at 2.73 and 4 at 2.77 Å) and 4 Al at 3.16 Å"}, "lowest_mixture_of_other_formulas": [{"formula": "Au7Al4", "space_group": "P2_1/m", "share_of_atoms": 0.367, "formation_energy_eV_per_atom": -0.349, "structure_is_from": "our own calculations"}, {"formula": "MgAu2Al", "space_group": "P6_3/mmc", "share_of_atoms": 0.333, "formation_energy_eV_per_atom": -0.532, "structure_is_by_analogy": true}, {"formula": "AuAl2", "space_group": "Fm-3m", "share_of_atoms": 0.3, "formation_energy_eV_per_atom": -0.483, "structure_is_from": "the Materials Project"}], "energy_above_that_mixture_meV_per_atom": 125}, "notes_on_the_results": {"notes": ["DFT reaches this structure both by itself and after a learned potential has taken the relaxation's first steps. No distortion of lower symmetry was looked for, except any that an order of spins or orbitals brings, so the crystal may be unstable against one.", "No lower state came from starting with parallel spins."]}, "run_times": {"relaxation_and_ground_state": ["The learned potential PET-MAD, first guess at the structure, which DFT may not use (12 atoms): 14 s on 4 vCPUs (AMD EPYC).", "Our DFT code, r²SCAN single point, 8 runs (12 atoms): from 7 s (162 k-points, light settings) to 25 s (162 k-points, spin-polarised, light settings) on 4 vCPUs, summing to 2.2 min.", "Our DFT code, r²SCAN single point, 2 runs (12 atoms, 480 k-points): 12 to 18 s each on 16 vCPUs (Intel Xeon).", "Our DFT code, r²SCAN relaxation, 5 runs (12 atoms): from 9 s (192 k-points, 7 steps) to 42 s (200 k-points, 15 steps) on 16 vCPUs, summing to 1.8 min.", "Our DFT code, r²SCAN relaxation (12 atoms, 72 k-points, 7 steps): 9 s on 4 vCPUs (AMD EPYC).", "Our DFT code, r²SCAN single point with band energies (12 atoms, 216 k-points, bands at 214 k-points): 10 s on 16 vCPUs (Intel Xeon).", "Our DFT code, r²SCAN single point with density of states (12 atoms, 135 k-points, 1,080-point k-mesh for the density of states): 18 s on 16 vCPUs (Intel Xeon).", "Our DFT code, r²SCAN+SOC single point with density of states (12 atoms, 135 k-points, 1,080-point k-mesh for the density of states): 49 s on 16 vCPUs (Intel Xeon).", "Together these used 68 vCPU-minutes."]}}